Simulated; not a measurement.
{"film": "amorphous In–W oxide (In:W = 5:1)", "defect": "a proton", "series": "Protons in whole cells of amorphous oxides, from film to film", "method": "Plane-wave PAW DFT in our DFT code, at the one k-point (¼, ¼, ¼) and at the film's own fixed lattice. r²SCAN found the structures, with the middle of a smooth cutoff at 330 eV in the searches and then at 540 eV. HSE06, DD-PBE0 and HISS are single points at those structures, at 510 eV. DD-PBE0 has 1/ε∞ = 0.258 of exact exchange, by the film's calculated ε∞, and HISS is a double range-separated hybrid. An even number of electrons was relaxed without spin, and then tested for a lower magnetic state in r²SCAN, but in the hybrids' single points only where W has about a fifth or more of r²SCAN's highest filled level. \"HSE06, relaxed\" has each structure converged again in HSE06. The search alone was at the k-point (½, ½, ½). A site is named by the metals about its O in the perfect film. The proton was relaxed from three starts on every O, and from more on the lower ones, with no anneal of the film. The hydride was relaxed in holes throughout the cell, and again about the lowest. No search was made for single electrons on one or two W ions, which r²SCAN may not hold. A minimum or a hop wasn't kept if its atoms that move over 0.5 Å are 20 or more, and form a chain across the cell, and so join their own images. A glass can relax for good when it's disturbed. So at low or limiting minima the defect was undone and the film relaxed, and any gain of over 0.05 eV was added back there, and at each minimum that is nearer to that film than to the first. That test can miss a gain, so a low site may still owe some of its depth to one. It can also find a gain that a form hadn't taken, which puts that form too high. At −1, H was also searched throughout the cell as a hydroxyl beside two electrons that metals trap, mostly by drawing two metals together as the O between them made way, or by making room for a lone pair on any Sn, Sb or Ge. That search was at (¼, ¼, ¼), and passed over any form whose undoing left the glass itself lower. Each such form has its own correction for images. It had no hops, so how fast it arises is unknown. The table's energies are r²SCAN single points at 540 eV on the search's structures. An O's lowest minimum may also be one that the search for hops came upon, and the low sites were searched hardest. The cell's lowest were relaxed again at 540 eV. A formation energy has the Fermi level at the same method's conduction edge, with the atoms at rest, counts O from ½O₂ and H from ½H₂, and has Kumagai and Oba's correction for a charge's images, as the mean over the cell's converged structures at that charge. The level is the Fermi level at which the lowest forms that were found at the two charges tie, wherever they lie in the cell. It's counted from that edge, so one in the gap is negative. Lengths, charges and harmonic wavenumbers are r²SCAN's. A metal counts as bonded to O and to H within 2.65 and 2.45 Å for In and 2.55 and 2.25 Å for W. A bond to O is broken or made if it passes that by 0.15 Å on both sides.", "film's_making": "The film is modelled by 6 cubic and periodic cells of 165 atoms, with no surface and no hydrogen of their own. They're fully oxidised (In at +3, W at +6), so no cation dopes them, and they have no carriers. A learned potential cooled each from a melt, at 30 K/ps from 1,900 to 700 K, at no pressure. Its cations began mixed at random, and cells so small can't show whether they would separate. r²SCAN relaxed the cells to zero pressure, though a cube keeps a shear stress, mostly of 1 to 2 GPa, and aged them: it put a vacancy (neutral, and +2) or a proton at each O, or a hydride beside each metal atom, relaxed, undid that and relaxed again, and kept forms that were over 0.04 eV lower with no O–O or metal–metal bond. A wider search can still find lower ones. A sputtered or ALD film isn't made so, and its structure may differ.", "known_errors": "The following tests are of the same methods in amorphous In–Ga–Zn oxides, and not in this film. In six cells of different compositions, r²SCAN's search for the proton went on with more starts at every O and about 70% more hops, which lowered the lowest site in one, by 0.06 eV. An anneal by a learned potential, of 32 ps at up to 900 K, then led to a deeper site in two, by 0.12 and 0.18 eV (9 and 15% of the long-range barrier), or in all six, by up to 0.5, if changes that span the cell count. None of those cells was of lowered density. Some of a site's depth in a hybrid may be a gain of the film's that r²SCAN lacks. The remaining tests were of defects at single sites in such films. Forms in five compositions were relaxed again in cells eight times as large, in r²SCAN at the lower cutoff and with no new search. Some bare vacancies then gave their electrons to the band, and fell by 0.4 to 1.5 eV (30% of r²SCAN's gap or more), so the small cell can hold forms that a film wouldn't. They were all three neutral ones whose filled level lay within 0.3 eV of the conduction edge, three of 13 from there to 0.7, and seven of nine at +1 within 0.6, but none of 13 deeper forms. With electrons kept at the defect, 39 levels moved by 0.05 eV (root mean square; 4% of that gap), and 81 formation energies by 0.06, but 20 others, in which more than five atoms move over 0.5 Å, by 0.18 (15%). At the same structures, 16 r²SCAN levels differed in VASP by 0.04 eV, and 40 formation energies by 0.07 (root mean squares; 3 and 5% of the gap). From each method's conduction edge, 29 levels lay on average 0.57 eV higher in r²SCAN than in the RPA with G₀W₀'s edge, and 0.40 higher in HSE06 (19 and 14% of G₀W₀'s gap). DD-PBE0's and HISS's differed from the RPA's by 2 and 5% of it (root mean squares), though their gaps are 17% wider. Those tests were made before the hydroxyl was searched at −1. With about twice the starts its energy stayed within 0.05 eV at 17 of 24 sites, fell at six, by up to 0.3 eV (about 25% of r²SCAN's gap), and rose at one, by 0.4. A site then also starts from the whole cell's other minima, which lowered about one in eight, by a median of 0.3 eV and up to 1.2. Others may be missed by as much. In cells eight times as large, 20 forms with two electrons trapped beside one H were relaxed again too. Five of the nine whose filled level lay over r²SCAN's conduction edge or within 0.3 eV of it gave them to the band, but none of 11 deeper ones. With their electrons kept, their levels moved by 0.05 eV (root mean square; 3% of r²SCAN's gap). With the hydroxyl, 13 r²SCAN levels differed in VASP by 0.02 eV (2% of the gap), and 11 lay on average 0.57 eV over the RPA's, HSE06's 0.36 over, DD-PBE0's 0.04 under and HISS's 0.06 over (19, 12, 1 and 2% of G₀W₀'s gap). The correction for images puts its whole charge at the H, which by a model of two point charges lowers its level by about 0.02 eV.", "lab_check": "Nothing that this method gives for defects in this film has been checked against measurements. Against six measured amorphous oxides with Sn or Mg, HSE06's gaps were on average 31% too narrow, and HISS's and DD-PBE0's 12 and 15% off (root mean squares). What follows is of the same method in oxides of In, Ga and Zn alone. We found no measured thermodynamic level or formation energy of this defect in an amorphous film, so those and their trends with composition are unchecked. r²SCAN and HSE06 make H a shallow donor in crystalline ZnO, In₂O₃ and β-Ga₂O₃, as H or muonium is observed to be, while DD-PBE0 and HISS put its (+1/−1) level 0.3 eV under β-Ga₂O₃'s conduction edge. In dense amorphous InGaZnO₄ each method makes the lowest H⁺ stabler than the lowest H⁻ up to the conduction edge, in all eight cells, and in HSE06 no neutral atom was stable at any of 58 sites, as measured carriers and muons imply. A hydroxyl beside two trapped electrons, which was searched after that check, is stabler than the cell's lowest H⁺ at the edge in one of them in DD-PBE0 and HISS, and in none in r²SCAN or HSE06. With no bar set, H⁻'s filled level there (at the 50 or so sites where it stood out from the valence band) was on average 27% shallower in HSE06 than a measured state that grows with H but may be OH's, and 3 to 6% deeper in HISS and DD-PBE0. Five of hydrogen's harmonic wavenumbers in crystalline ZnO and In₂O₃ were 5.3% from measured ones in r²SCAN (root mean square, with the stretches' anharmonicity taken out), which just misses our bar of 5%. HSE06's gap of amorphous InGaZnO₄ is 21% under measured ones, and DD-PBE0's and HISS's are 8 to 9% over.", "cell": {"name": "cell 1", "atoms": "In50 W10 O105", "side_Å": 13.11, "film's_density_g/cm³": 6.73, "defects_per_cm³": "4e+20"}, "table_in_r²SCAN": {"columns": "the O and its metals; and at its lowest minimum, H's distances to that O and to the next in Å, the furthest move of an atom of the film in Å, and the energy. Energies are in eV, over the table's lowest.", "rows": ["60 In3 1.010 1.76 0.3 0.61", "61 In3W 0.971 2.46 2.2 0.55", "62 In3 1.002 1.54 0.2 0.87", "63 In2W 0.979 2.10 0.2 0.74", "64 In4 0.976 1.90 0.6 0.81", "65 In4 0.978 1.82 0.7 1.22", "66 In2W 0.972 2.28 0.3 0.86", "67 In2W 0.965 2.30 0.2 0.14", "68 In2W 0.981 2.06 0.4 1.24", "69 In3 0.984 1.79 0.5 0.61", "70 In3 0.977 1.83 1.1 0.66", "71 In2W 0.969 2.42 0.3 1.51", "72 InW 0.986 1.68 0.4 0.87", "73 In3 0.982 2.02 0.3 0.56", "74 In4 0.981 1.88 0.3 1.47", "75 InW 0.978 1.92 0.4 0.34", "76 InW 0.984 1.79 0.2 1.01", "77 In3 0.970 2.33 1.6 0.51", "78 InW 1.013 1.78 0.5 1.27", "79 In4 0.964 1.95 0.8 0.98", "81 InW2 0.973 1.97 0.3 1.49", "82 In4 0.973 2.04 2.2 0.18", "83 InW 1.002 1.58 0.5 1.13", "84 InW 0.968 2.63 0.4 0.64", "85 InW 0.977 2.06 0.7 0.91", "86 In4 1.004 1.66 0.4 1.16", "87 In4 0.979 1.81 0.5 1.18", "89 In3 0.977 1.75 0.2 0.29", "90 In3 0.975 2.19 0.3 0.57", "91 InW2 0.974 2.52 0.5 1.23", "92 In3 0.972 2.25 0.3 0.18", "93 In3 0.987 1.88 0.3 0.69", "94 In2W 0.983 1.88 0.2 0.54", "95 In4 0.993 1.70 2.3 0.70", "96 In4 0.979 1.78 0.8 1.15", "98 InW2 0.968 2.26 0.4 1.46", "99 In4 0.983 1.89 0.5 1.10", "100 In3 0.980 1.99 0.3 0.18", "101 InW 0.981 2.01 0.7 0.72", "102 In2W 1.016 1.52 1.0 1.15", "103 In3 1.074 1.35 0.7 1.25", "104 In2W 0.979 2.23 0.4 1.25", "105 In2W 1.011 1.57 0.6 1.27", "106 In3 0.977 1.95 0.3 0.00", "107 In4 0.974 2.10 1.4 1.34", "108 In3W 1.003 1.71 0.5 1.77", "109 In3 0.974 2.37 0.3 0.77", "110 In4 1.009 1.65 0.5 0.90", "111 In4 1.058 1.45 0.9 0.62", "112 In2W 1.015 1.49 0.3 0.86", "113 InW 0.995 1.78 0.6 0.17", "114 In4 1.024 1.51 0.3 1.42", "115 In4 0.973 2.05 0.5 1.49", "116 In3 0.976 2.26 0.3 1.05", "117 In3 1.003 1.70 0.6 0.58", "118 In2W 1.010 1.66 0.6 0.61", "119 In3 0.983 1.92 1.0 0.75", "120 In3 1.019 1.56 1.1 0.47", "121 In4 0.971 1.85 0.5 0.83", "122 In3 1.010 1.60 0.4 0.36", "123 In3W 1.012 1.72 1.4 1.19", "124 In3 1.010 1.72 1.4 0.73", "125 In2W 0.969 2.46 0.3 0.31", "126 In2W 0.978 1.87 0.5 0.85", "127 In4 1.003 1.68 0.6 1.67", "128 In4 0.977 2.06 1.3 0.47", "129 In3W 0.997 1.87 1.7 0.74", "130 In4 0.980 1.94 0.5 0.64", "131 InW 0.985 1.78 0.3 0.33", "132 In4 0.980 1.72 0.9 0.91", "133 In4 0.998 1.62 0.5 1.32", "134 In2W 0.975 1.93 0.7 1.22", "135 In2W 0.989 1.95 0.5 0.98", "136 InW 0.974 2.33 0.3 1.01", "137 In3 0.984 1.66 0.5 0.49", "138 In4 1.008 1.57 0.6 1.26", "139 In2W 0.990 1.85 0.4 1.50", "140 InW 0.985 1.92 0.5 1.21", "141 InW 1.058 1.50 0.6 1.15", "142 In3W 0.977 1.87 0.7 1.65", "143 In3 0.976 2.02 0.9 0.57", "144 In2W 0.967 2.00 0.5 1.39", "145 In3 0.994 1.79 0.5 0.67", "146 In3W 0.982 2.03 0.7 1.30", "147 In2W 1.002 1.80 0.4 0.89", "148 In4 0.990 1.66 0.7 0.96", "149 In4 0.983 1.77 0.5 1.41", "150 In4 1.012 1.60 0.5 0.64", "151 In3W 0.972 2.49 0.7 1.38", "152 InW 0.977 1.97 0.6 1.49", "153 In4 0.993 1.90 0.5 1.48", "154 In3 0.988 1.80 0.3 0.72", "155 In2W 0.977 2.21 0.4 1.46", "156 In2W 1.028 1.61 0.3 1.14", "157 In3 0.998 1.56 0.2 0.32", "158 In4 0.975 2.32 2.3 0.67", "159 InW 0.996 1.71 0.7 1.11", "160 In4 0.979 2.05 0.8 0.55", "161 In4 1.001 1.77 1.0 0.82", "162 In3 0.970 2.43 0.6 0.62", "163 In3W 0.990 1.86 0.6 0.96", "164 W2 0.972 2.03 0.5 1.05"], "mean_eV": 0.91, "standard_deviation_eV": 0.4, "mean_by_metals_eV": {"In3": "0.58 at 26 sites", "InW": "0.89 at 15 sites", "In2W": "1.00 at 20 sites", "In4": "1.01 at 29 sites", "In3W": "1.19 at 8 sites", "InW2": "1.39 at 3 sites"}}, "O_on_which_no_minimum_was_kept": {"InW": 2, "In2W": 1}, "cell's_gap_eV": {"r²SCAN": 1.65, "HSE06": 2.64, "DD-PBE0": 3.43, "HISS": 3.56, "HSE06, relaxed": 2.67}, "lowest_at_charge_+1": [{"site": "O 106 (In3)", "its_metals_in_the_perfect_film_(and_how_many_O_each_has)": "In at 2.05 Å (6 O), In at 2.08 Å (5 O), In at 2.20 Å (6 O)", "hydrogen_is": "a hydroxyl", "hydrogen": [{"nearest_O_Å": 0.977, "next_O_Å": 1.96, "between_those_O_Å": 2.83, "nearest_O's_metals": "In at 2.15 Å (6 O), In at 2.18 Å (6 O), In at 2.56 Å (6 O)", "Bader_charge_e": 0.62}], "H's_wavenumbers_cm⁻¹": [3533, 920, 658], "film's_change": {"furthest_move": "O by 0.34 Å"}, "atoms_within_3.5_Å_xyz": "H 0.00 0.00 0.00; O 0.08 -0.87 0.43; O 0.78 1.76 -0.34; In 1.92 -1.89 -0.18; O 2.68 -0.11 -0.79; In -1.60 -2.11 0.92; W 2.57 1.57 -0.09; In 0.79 -0.73 2.88; O -0.63 1.56 -2.76; O 0.01 1.32 2.99; O -3.17 -0.92 -0.05; In -0.70 3.03 -1.21; O -1.35 -1.21 2.87; O 2.73 1.23 1.64; O 2.00 -2.06 1.87", "formation_energy_eV": {"r²SCAN": -1.14, "HSE06": -0.99, "DD-PBE0": -0.65, "HISS": -0.74, "HSE06, relaxed": -0.96}}, {"site": "O 67 (In2W)", "its_metals_in_the_perfect_film_(and_how_many_O_each_has)": "W at 1.99 Å (6 O), In at 2.13 Å (6 O), In at 2.16 Å (6 O)", "hydrogen_is": "a hydroxyl", "hydrogen": [{"nearest_O_Å": 0.964, "next_O_Å": 2.3, "between_those_O_Å": 2.49, "nearest_O's_metals": "W at 2.20 Å (6 O), In at 2.23 Å (6 O), In at 2.25 Å (6 O)", "Bader_charge_e": 0.59}], "H's_wavenumbers_cm⁻¹": [3774, 860, 696], "film's_change": {"furthest_move": "In by 0.23 Å"}, "atoms_within_3.5_Å_xyz": "H 0.00 0.00 0.00; O 0.75 -0.05 -0.61; O -1.45 -0.16 -1.78; In 2.22 -1.39 0.45; O 0.50 -2.47 1.02; W 0.12 -0.34 -2.70; O 0.26 2.71 -0.28; O -2.00 1.91 0.50; In 2.06 1.72 -0.89; O 1.77 -0.34 2.19; W -1.48 2.48 -1.31; O 1.83 0.37 -2.69; In -2.88 0.02 1.60; O -0.37 1.96 -2.68; In 0.32 -1.67 2.95; O -1.39 -0.15 3.12", "formation_energy_eV": {"r²SCAN": -1.0, "HSE06": -0.85, "DD-PBE0": -0.52, "HISS": -0.58, "HSE06, relaxed": -0.82}}], "lowest_H⁻_at_charge_−1,_from_165_starts": [{"hydrogen_is": "H on metal", "hydrogen": [{"nearest_O_Å": 2.535, "its_metals": "In at 1.87 Å (5 O), In at 1.94 Å (4 O)", "Bader_charge_e": -0.4}], "H's_wavenumbers_cm⁻¹": [1366, 1023, 716], "film's_change": {"furthest_move": "O by 0.30 Å"}, "atoms_within_3.5_Å_xyz": "H 0.00 0.00 0.00; In 0.76 0.93 -1.43; In -1.69 0.87 0.42; O 1.54 1.99 0.28; O 0.76 -1.95 1.58; O -2.57 -0.91 -0.16; O -0.71 -0.26 -2.63; O -1.27 2.07 -1.42; O -1.39 0.41 2.43; O -0.16 -2.86 -0.80; In 0.31 -0.51 3.14; W 1.01 -3.29 0.47", "formation_energy_eV": {"r²SCAN": 0.56, "HSE06": 0.39, "DD-PBE0": 0.03, "HISS": 0.0, "HSE06, relaxed": 0.35}}, {"hydrogen_is": "H on metal", "hydrogen": [{"nearest_O_Å": 2.572, "its_metals": "In at 1.87 Å (4 O), In at 1.97 Å (4 O)", "Bader_charge_e": -0.44}], "H's_wavenumbers_cm⁻¹": [1458, 874, 528], "film's_change": {"furthest_move": "O by 1.32 Å", "move_over_0.5_Å": "1 O", "bonds_broken": "1 In–O", "bonds_made": "2 In–O"}, "atoms_within_3.5_Å_xyz": "H 0.00 0.00 0.00; In 1.51 0.66 -0.88; In -0.87 0.01 1.77; O 1.10 -0.68 2.22; O -1.40 -0.61 -2.08; O 0.23 1.79 -2.19; In 0.94 -2.45 1.20; O 2.08 -1.17 -1.69; O -2.72 -0.34 1.05; O 2.34 1.63 0.76; O -0.81 2.00 2.27; O -1.10 -2.80 1.29", "formation_energy_eV": {"r²SCAN": 0.67, "HSE06": 0.56, "DD-PBE0": 0.21, "HISS": 0.17, "HSE06, relaxed": 0.51}}], "level_(+1/−1)_with_H⁻_alone_at_−1,_from_the_conduction_edge_eV": {"r²SCAN": 0.85, "HSE06": 0.69, "DD-PBE0": 0.34, "HISS": 0.37, "HSE06, relaxed": 0.65}, "methods_agree_on_its_sign": true, "lowest_hydroxyls_beside_two_trapped_electrons_at_charge_−1,_from_299_starts": [{"hydrogen_is": "a hydroxyl", "hydrogen": [{"nearest_O_Å": 0.983, "next_O_Å": 1.67, "between_those_O_Å": 2.64, "nearest_O's_metals": "In at 2.19 Å (5 O), In at 2.27 Å (5 O), In at 2.32 Å (4 O)", "Bader_charge_e": 0.63}], "trapped_electrons": {"of_the_highest_filled_level": "In with 4 O has 23% (and gains 0.65 e), In with 5 O has 17% (and gains 0.47 e)", "closest_of_those_metals": "In–In at 2.84 Å, against 3.38 in the perfect film"}, "H's_wavenumbers_cm⁻¹": [3350, 984, 914], "film's_change": {"furthest_move": "O by 3.30 Å", "move_over_0.5_Å": "3 O and 1 In", "bonds_broken": "6 In–O", "bonds_made": "4 In–O"}, "atoms_within_3.5_Å_xyz": "H 0.00 0.00 0.00; O 0.65 0.07 0.73; O -0.86 -0.07 -1.42; In -0.38 0.58 2.60; In 2.51 1.24 -0.03; O -2.19 0.21 1.75; O 1.04 2.22 -1.36; W -1.56 -1.70 -1.72; In 1.38 -1.82 1.76; In 0.60 0.61 -2.82; O 2.71 -0.57 -1.17; O -0.64 -2.34 2.00; O -0.50 -3.02 -1.08; O -2.90 -1.67 -0.56; O 1.54 -0.20 3.10", "formation_energy_eV": {"r²SCAN": -0.47, "HSE06": -0.56, "DD-PBE0": -0.91, "HISS": -0.77, "HSE06, relaxed": -0.64}, "notes": ["The film doesn't go back once this form is undone, but in r²SCAN stays 1.50 eV over where it began, which could hide a gain of its own."]}], "that_level_with_the_lower_of_H⁻_and_a_hydroxyl_beside_two_trapped_electrons_eV": {"r²SCAN": 0.34, "HSE06": 0.21, "DD-PBE0": -0.13, "HISS": -0.01, "HSE06, relaxed": 0.16}, "methods_agree_on_that_one's_sign": false, "notes": ["The defect was undone at 40 minima of charge +1, and gains of up to 0.12 eV were added back at 7 of all 272."], "run_times": ["rough r²SCAN relaxations of a search, in our DFT code, 162 runs (165 to 166 atoms): 99 to 3,601 s each on 4 vCPUs (AMD EPYC, Intel Xeon).", "r²SCAN single points at the search's sites, with the search for lower states, in our DFT code, 5 runs (166 atoms): 36 to 203 s each on one H100.", "r²SCAN relaxation and single point, in our DFT code, 12 runs (165 to 166 atoms): 290 to 1,093 s each on 8 vCPUs (AMD EPYC, Intel Xeon).", "single points in HSE06, DD-PBE0, HISS, with the search for lower states, in our DFT code, 12 runs (165 to 166 atoms): 44 to 71 s each on one H100.", "HSE06 relaxation and single point, in our DFT code, 6 runs (165 to 166 atoms): 24 to 34 s each on one H100.", "single points in r²SCAN, HSE06, DD-PBE0, HISS, with the search for lower states, in our DFT code (165 atoms): 172 s on one H100.", "single points in HSE06, with the search for lower states, in our DFT code (165 atoms): 47 s on one H100.", "single points in HSE06, DD-PBE0, HISS, with the search for lower states, in our DFT code, 9 runs (166 atoms): 859 to 3,066 s each on 16 vCPUs (AMD EPYC, Intel Xeon).", "HSE06 relaxation and single point, in our DFT code, 5 runs (166 atoms): 560 to 1,529 s each on 16 vCPUs (AMD EPYC, Intel Xeon).", "the whole cell's rough r²SCAN force constants, by finite differences, in our DFT code, 16 runs (166 atoms): 127 to 191 s each on one H100.", "r²SCAN saddle search and single point, in our DFT code, 10 runs (166 atoms): 323 to 1,389 s each on 8 vCPUs (AMD EPYC, Intel Xeon).", "HSE06 saddle search and single point, in our DFT code, 3 runs (166 atoms): 1,168 to 3,614 s each on 16 vCPUs (AMD EPYC, Intel Xeon).", "HSE06 saddle search and single point, in our DFT code, 7 runs (166 atoms): 40 to 54 s each on one H100.", "the molecule H₂ in each method, in our DFT code (2 atoms): 44 s on one H200.", "r²SCAN force constants by finite differences, in our DFT code, 9 runs (166 atoms): 191 to 1,222 s each on 8 vCPUs (AMD EPYC, Intel Xeon)."]}